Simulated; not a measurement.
{"material": "amorphous In₆₀Sn₃₅Ga₅ oxide", "nominal_atomic_percent": {"Ga": 1.87, "In": 22.43, "O": 62.62, "Sn": 13.08}, "how_its_cells_were_made": "The learned potential PET-MAD-S 1.6 cooled 6 melts of about 99 atoms (starting temperature 3600 to 3900 K) at 79 to 85 K/ps, with its pressure corrected to DFT's, to 45% of their starting temperature, and then to 300 K in a few ps. VASP, in r²SCAN+rVV10 without spin, then relaxed each glass's atoms and volume at 0 K. Springs kept the hot anions from pairing. So fast a quench leaves more disorder than a real glass has, and the composition may really crystallise or unmix.", "cells": 6, "density": {"method": "The volume that VASP's r²SCAN+rVV10 gave after the learned potential's quench.", "known_error": "It was 4% from the measured density (root mean square) in 45 oxide glasses and dense films.", "g_per_cm3": 6.63}, "thermal_conductivity": {"method": "Calculated by the harmonic theory of Allen and Feldman, in r²SCAN+rVV10 without spin, by our plane-wave PAW DFT code. That relaxed each cell's atoms again at its volume, to 0.003 eV/Å, and found its force constants by perturbation theory, at 500 eV and Γ. They were interpolated to 4×4×4 wavevectors, with the long-ranged forces of the Born charges. A mode's diffusivity sums its couplings to the others by the heat flux, and we gave that sum's delta function a Gaussian's standard deviation of 1 to 1.1 meV, which is four spacings of the lower half of the modes. The modes have Bose–Einstein statistics, and the structure is frozen at every temperature. Anharmonicity, the long free paths of sound waves, any electrons' heat and a film's interfaces are left out.", "known_error": "It usually reads low, and it failed its check on films. For about 55 bulk oxide glasses at room temperature, it gave a median 0.8 of the measured value, and 0.65 to 1.1 for eight in ten. About a quarter of those were measured as diffusivities, which we multiplied by our own heat capacities. For 19 oxide and nitride films the median was 0.8 too, but that range was 0.5 to 1.6, and it predicted the changes between one laboratory's films no better than assuming none. In–Zn and In–Ga–Zn oxides read 0.45 to 0.75, and no oxide of Hf or Zr could be checked. Other temperatures are nearly unchecked, and the cold values can be much lower still, as Si₃N₄'s was at 100 K.", "numerical_tests": "In tests on three to fourteen oxide cells each, other k-points, a higher cutoff or HSE06 moved the value at 300 K by under 2%. Twice the atoms moved Al₂O₃'s by 2%, and SiO₂'s by −1 ± 8%. VASP's force constants, with our own sum, agreed within 3% in two cells.", "cautions": ["Some of these results are doubtful; see the notes after them."], "at_300_k_w_per_m_k": 0.78, "its_standard_error_over_the_cells": 0.02, "by_cell_at_300_k_w_per_m_k": {"1": 0.748, "2": 0.819, "3": 0.756, "4": 0.842, "5": 0.722, "6": 0.791}, "thermal_diffusivity_at_300_k_mm2_per_s": 0.319, "by_temperature_w_per_m_k": {"100 K": 0.438, "150 K": 0.574, "200 K": 0.669, "250 K": 0.734, "300 K": 0.78, "400 K": 0.835, "500 K": 0.865, "600 K": 0.883}, "notes_on_the_results": {"cautions": ["In cells 1 and 5, the Bragg reflections are near or over our limit for a glass, so there may be some crystalline order."]}}, "minimum_thermal_conductivity": {"method": "Cahill and Pohl's formula, for comparison, with the speeds of sound from Voigt's averages of VASP's r²SCAN+rVV10 elastic constants. For those a learned potential proposed how the ions follow a strain.", "known_error": "For about 75 oxides and nitrides, the value at 300 K was a median 1.0 times the measured one, and 0.7 to 1.6 for eight in ten. Such cells' Young's moduli average about a fifth under the measured ones, so the speeds are probably a tenth low.", "longitudinal_and_transverse_speeds_km_per_s": [5.08, 2.55], "at_300_k_w_per_m_k": 0.91, "at_high_temperature_w_per_m_k": 1.0}, "thermodynamics": {"method": "Our harmonic sums over the same r²SCAN+rVV10 modes of our DFT code, at constant volume.", "known_error": "They weren't checked against measurements. They leave out anharmonicity, expansion, the glass transition and the configurational entropy.", "heat_capacity_j_per_g_k": {"100 K": 0.163, "150 K": 0.238, "200 K": 0.295, "250 K": 0.338, "300 K": 0.368, "400 K": 0.407, "500 K": 0.428, "600 K": 0.441}, "vibrational_entropy_at_300_k_j_per_k_and_mole_of_atoms": 21.4, "zero_point_energy_mev_per_atom": 63.8}, "vibrations": {"method": "Our sums over the same harmonic r²SCAN+rVV10 modes and Allen–Feldman diffusivities of our DFT code, with the cells pooled. A participation ratio is 1 where all atoms share a mode's energy equally.", "known_error": "They weren't checked against measurements. In four cells of various glasses, VASP's wavenumbers agreed within about 5 cm⁻¹ (root mean square). So small a cell describes the lowest band poorly, and overstates a localised mode's participation ratio.", "columns": ["per cent of the modes", "their mean diffusivity in mm²/s", "per cent of the conductivity at 300 K", "their mean participation ratio at Γ", "per cent of the infrared intensity at Γ, by the Born charges of every cell"], "by_wavenumber_per_cm": {"0 to 50": [1.9, 0.804, 6.2, 0.19, 0.4], "50 to 100": [8.9, 0.482, 17.2, 0.28, 1.2], "100 to 150": [11.4, 0.433, 19.3, 0.31, 2.3], "150 to 200": [10.0, 0.378, 14.5, 0.37, 4.6], "200 to 250": [9.0, 0.29, 9.5, 0.38, 5.6], "250 to 300": [7.6, 0.223, 5.9, 0.37, 9.4], "300 to 350": [6.4, 0.197, 4.2, 0.28, 8.9], "350 to 400": [5.8, 0.212, 3.8, 0.24, 10.5], "400 to 450": [6.0, 0.241, 4.2, 0.25, 14.1], "450 to 500": [6.4, 0.259, 4.4, 0.26, 13.2], "500 to 550": [6.0, 0.258, 3.8, 0.26, 9.8], "550 to 600": [6.0, 0.218, 2.9, 0.24, 7.1], "600 to 650": [5.3, 0.207, 2.2, 0.2, 5.9], "650 to 700": [4.6, 0.173, 1.5, 0.16, 3.8], "700 to 750": [3.1, 0.07, 0.4, 0.07, 2.1], "750 to 800": [1.3, 0.025, 0.0, 0.03, 0.9], "800 to 850": [0.2, 0.006, 0.0, 0.02, 0.2]}}, "dielectric_response": {"method": "Perturbation theory in r²SCAN+rVV10 by our DFT code, on a shifted 2×2×2 mesh, with the ions' part from the harmonic modes at Γ. One soft mode can dominate that part in a cell, so these are medians over every cell.", "known_error": "These weren't themselves checked against measurements. In 356 oxide cells both constants were a median 2% above those of a method in VASP, whose static constant erred by about 25% against measured oxides. That one was 1.6 to 1.8 times too high for five of nine films with much La or Zr, and only 0.4 to 0.6 of the four highest measured constants, those of Nb₂O₅, SrTa₂O₆, LaLuO₃ and a bismuth borate.", "electronic_dielectric_constant": 4.33, "static_dielectric_constant": 15.5, "mean_born_charges_e": {"Ga": 3.0, "In": 3.31, "O": -2.12, "Sn": 4.02}}, "run_times": ["r²SCAN+rVV10 relaxation, perturbation theory with a field and Allen–Feldman sums in our DFT code, 6 runs (99 atoms): 639 to 772 s each on 16 vCPUs (AMD EPYC, Intel Xeon)."]}